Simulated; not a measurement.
{"formula": "NbTcO4", "space_group": "I4_1md", "property": "band gap", "method": {"name": "HSE06, without phonons or spin–orbit coupling", "program": "dft", "known_error": "In our one test on a magnet of a 4d or 5d metal HSE06's gap was about 2 eV wider than the measured one, and in 44 magnetic insulators of 3d metals it missed by 0.7 eV on average."}, "notes": ["Coordinates of k are in the reciprocal axes of the conventional cell.", "The remaining notes are on the crystal's structure and ground state.", "r²SCAN can choose the wrong magnetic order, or give one to a crystal that really has none."], "structure": {"cell": {"a": 6.864, "c": 5.757}, "sites": [["Nb", "4a", 0, 0, 0], ["Tc", "4a", 0, 0, 0.466], ["O", "8b", 0, 0.285, 0.4746], ["O", "8b", 0, 0.2972, 0.9822]], "relaxed_in": "r²SCAN", "starting_structure": "a calculated one from the Alexandria database"}, "values": {"band_gap_eV": 1.9, "gap_type": "indirect", "least_direct_gap_eV": 2.05, "least_direct_gap_at": "zone-boundary point k = (0.5, 0, 0.5)"}, "ground_state": {"method": "r²SCAN", "program": "dft", "energy_above_hull_meV_per_atom": 8, "band_gap_eV": 0.99, "magnetic_order": "antiferromagnetic"}, "run_times": {"this_property": ["HSE06 single point with band energies (12 atoms, 45 k-points, bands at 6 k-points, spin-polarised): 30 s on 16 vCPUs (Intel Xeon)."]}}